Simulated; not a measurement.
{"material": "amorphous SiO₂/largely crystalline HfO₂ with an oxide layer of 75% Mg and 25% Sc", "family": "dipole layers between amorphous silica and largely crystalline hafnia", "design": {"dopant": "Mg", "codopant": "Sc", "share": 25}, "added_cations_1e14_per_cm2": {"Mg": 5.44, "Sc": 1.81}, "method": "Learned potentials made this structure. NEP89 quenched the two films, and PET-MAD relaxed them, and then, with every mass set to 25 u, melted the middle of the stack at 5000 K, held it at 3200 K for 4.5 ps, cooled it to 1400 K in 9 ps and then to 100 K, and relaxed it. r²SCAN at 500 eV (PAW, Γ point, dipole correction) then relaxed it for up to 12 steps, towards 0.12 eV/Å. Atoms tagged 0 stayed where the potentials put them, and those tagged 2 moved as one body. The undoped stacks' and crystalline oxides' values were calculated beforehand in the DFT code, with the same PAW files. A threshold shift is the vacuum step of a blank, which is the same stack with a layer of HfO₂, less this stack's.", "check_against_measurements": "This method missed its check: for six elements, differences between mean shifts were 0.32 V off, where 0.25 was allowed and predicting no change gives 0.44. That supports a large change's direction, and not its size. The other quantities are unchecked. Measured with Sc alone, in other stacks: −0.05 V for a whole film of its oxide, with fixed charge taken out (Adachi et al., ECS Transactions 11(4), 157, 2007).", "limits": "There is no silicon channel, gate metal or fixed charge, and the layer was put at the interface by hand. The potentials have no explicit long-range electrostatics. PET-MAD's energies favour large dipoles more than r²SCAN's do, so it probably exaggerates differences between layers. The slab's free faces can set its gap. The melt's height is fixed by an assumed volume for each oxide, which the added thickness mostly repeats.", "note": "This is one small glass. Its step scatters from glass to glass by 0.6 to 1.2 V, depending on the layer, so only the mean of many is a prediction. A state's shares are as the DFT code divides it among the atoms, and another division would give other shares.", "zero_of_the_shifts": "The blank only adds HfO₂ to HfO₂, which should shift nothing, yet its vacuum step lies 0.26 ± 0.05 V from that of the stack with no layer, for an unknown cause. So the zero of these shifts is unsure by about that much, and those from the blank were mostly more negative than the measured ones.", "threshold_shift_of_all_cells_V": {"mean": -0.385, "standard_error": 0.079, "cells": 128, "mean_from_the_stack_with_no_layer": -0.121}, "r2SCAN": {"vacuum_step_hafnia_less_silica_eV": -1.249, "slab_gap_eV": 3.788, "highest_filled_state_shares": {"Si": 0.04, "O": 0.95, "Hf": 0.0, "Mg": 0.01, "Sc": 0.0}, "lowest_empty_state_shares": {"Si": 0.0, "O": 0.39, "Hf": 0.6, "Mg": 0.0, "Sc": 0.01}, "threshold_shift_V": -0.833, "largest_force_left_eV_per_angstrom": 0.095, "dopants": {"Mg": {"effective_coordination_number": 4.36, "oxygen_bond_angstrom": 1.992, "share_of_its_oxygens_on_Si": 0.7, "share_of_its_oxygens_on_Hf": 0.4}, "Sc": {"effective_coordination_number": 5.65, "oxygen_bond_angstrom": 2.152, "share_of_its_oxygens_on_Si": 0.46, "share_of_its_oxygens_on_Hf": 0.77}}, "Si_O_Si_bridges": 38, "oxygens_on_one_Si": 20, "O_O_bonds": 0}, "structure_from_the_learned_potentials": {"cell_angstrom": [10.5, 10.5, 28.0], "elements": "Si Si Si O O Si O Si O O O O O Si O Si O Si O O O Si O O Si O O O O O Si Si Si O Si Si O Si O O O O Si O Si O O O O O Si Si O O O Si Si O O O Si O O Si O O O O O O O O Hf O O O Hf O O O O O O O O O O O Hf Hf O O O O Hf O Hf Hf Hf Hf Hf O O O O Hf O Hf O Hf Hf O O O O Hf O O Hf O Hf Hf Hf O O Hf Hf O Hf Hf O O O O Hf O O O O O O O O O O O Mg Mg O Mg O Mg O O Sc Sc O Mg O O Mg", "tags": "10000010011110101010001000001111110011000001101000111111111011110110100012221221221222211111122111212121121212221121112221122111221221211122122111111111111111111", "positions_angstrom": [[3.271, 5.117, 11.401], [4.351, 6.326, 8.892], [2.448, 8.462, 8.043], [2.838, 4.144, 6.203], [7.627, 9.33, 5.345], [5.653, 1.527, 7.792], [5.038, 0.846, 9.124], [7.677, 0.293, 6.04], [6.146, 0.677, 6.473], [8.828, 1.399, 9.897], [9.02, 6.737, 12.502], [3.891, 6.275, 10.436], [2.302, 5.848, 12.481], [7.079, 5.138, 6.145], [9.528, 8.251, 15.142], [1.261, 4.443, 6.453], [2.368, 4.171, 10.42], [0.442, 7.311, 6.394], [5.232, 9.079, 10.426], [1.574, 8.473, 6.66], [0.241, 3.421, 5.652], [9.214, 2.897, 5.968], [7.773, 1.752, 15.284], [8.537, 1.519, 5.309], [8.112, 7.9, 5.975], [5.745, 7.101, 8.734], [7.882, 7.853, 7.596], [10.353, 6.924, 7.844], [10.306, 3.524, 10.258], [0.81, 1.007, 10.295], [0.143, 7.381, 9.381], [8.385, 7.504, 11.25], [7.229, 3.286, 15.454], [0.528, 6.012, 10.2], [7.291, 6.694, 8.585], [4.309, 4.074, 6.881], [4.989, 0.626, 15.725], [0.572, 1.91, 13.542], [3.362, 9.729, 8.391], [4.557, 2.524, 7.194], [8.149, 4.062, 5.584], [8.451, 0.153, 7.457], [8.473, 1.536, 8.326], [9.64, 8.192, 10.381], [4.182, 10.149, 9.776], [7.405, 5.312, 7.737], [1.419, 8.393, 9.342], [3.285, 7.091, 7.957], [7.002, 2.208, 8.396], [9.685, 7.836, 5.541], [5.733, 8.951, 11.985], [10.137, 1.953, 10.712], [7.872, 6.498, 10.068], [6.389, 3.414, 14.02], [8.322, 10.102, 17.143], [4.07, 7.954, 17.829], [4.357, 9.682, 15.463], [7.306, 8.545, 11.796], [2.611, 7.785, 18.492], [4.376, 4.826, 8.316], [4.795, 3.629, 13.631], [9.944, 2.083, 12.355], [5.525, 8.599, 15.296], [0.946, 4.461, 9.684], [0.984, 4.418, 8.072], [3.207, 10.365, 11.036], [1.096, 8.521, 12.712], [9.368, 2.627, 7.566], [0.478, 9.816, 16.72], [7.318, 6.586, 5.411], [1.026, 5.926, 5.815], [5.529, 4.662, 5.956], [1.299, 9.913, 18.58], [3.87, 6.374, 20.869], [6.357, 1.128, 22.628], [3.87, 9.874, 20.87], [6.805, 2.929, 18.642], [6.4, 6.374, 20.671], [1.152, 6.37, 20.692], [5.372, 4.632, 18.957], [6.356, 4.625, 22.625], [3.558, 1.12, 22.689], [5.483, 1.15, 18.725], [8.797, 8.122, 22.691], [1.112, 4.621, 22.648], [6.357, 8.13, 22.621], [9.127, 2.867, 20.876], [3.114, 9.648, 14.403], [7.006, 10.185, 18.732], [8.714, 6.436, 14.649], [5.212, 8.208, 18.959], [7.884, 1.212, 19.357], [4.479, 4.39, 12.204], [6.399, 9.881, 20.667], [2.409, 6.371, 22.272], [7.774, 6.802, 16.658], [1.365, 6.126, 18.509], [9.444, 4.44, 17.375], [10.244, 1.119, 21.171], [9.538, 1.187, 16.664], [7.65, 9.872, 22.256], [3.76, 9.336, 16.993], [1.154, 9.872, 20.69], [1.504, 0.644, 13.067], [0.088, 4.518, 19.061], [2.409, 2.87, 22.271], [7.89, 4.837, 18.644], [10.242, 4.619, 21.174], [10.269, 6.324, 17.175], [7.65, 6.372, 22.258], [2.409, 9.871, 22.272], [9.126, 9.87, 20.874], [0.044, 8.205, 18.961], [4.801, 6.66, 17.06], [6.402, 2.87, 20.668], [1.656, 2.765, 18.528], [4.186, 4.636, 14.789], [7.787, 8.157, 18.786], [7.65, 2.868, 22.257], [3.557, 8.121, 22.688], [4.988, 4.624, 21.152], [1.972, 5.138, 14.701], [6.691, 6.462, 18.423], [1.154, 2.865, 20.689], [3.872, 2.872, 20.872], [9.257, 8.204, 17.244], [5.091, 6.797, 14.662], [3.043, 6.926, 14.687], [4.987, 8.125, 21.15], [4.989, 1.124, 21.151], [4.863, 7.769, 12.762], [1.113, 8.123, 22.648], [8.796, 4.618, 22.689], [6.118, 3.494, 16.673], [10.243, 8.121, 21.174], [3.175, 2.794, 17.16], [0.06, 1.004, 18.814], [10.375, 1.038, 14.803], [1.113, 1.123, 22.648], [8.799, 1.118, 22.69], [8.428, 2.671, 17.484], [9.127, 6.371, 20.879], [3.556, 4.623, 22.686], [4.321, 2.129, 13.539], [0.332, 2.916, 16.963], [2.614, 0.886, 18.693], [6.114, 1.16, 14.165], [4.082, 1.132, 17.398], [2.145, 5.389, 16.67], [2.921, 7.923, 13.044], [2.633, 4.589, 18.948], [3.517, 0.565, 12.859], [5.555, 10.312, 12.83], [1.354, 3.241, 14.006], [4.006, 4.51, 17.333], [0.789, 9.602, 14.504], [8.452, 4.416, 15.477], [1.294, 9.995, 11.281], [6.838, 6.207, 14.081], [0.175, 5.828, 14.267], [0.458, 6.613, 12.425]]}, "structure_after_r2SCAN": {"cell_angstrom": [10.5, 10.5, 28.0], "elements": "Si Si Si O O Si O Si O O O O O Si O Si O Si O O O Si O O Si O O O O O Si Si Si O Si Si O Si O O O O Si O Si O O O O O Si Si O O O Si Si O O O Si O O Si O O O O O O O O Hf O O O Hf O O O O O O O O O O O Hf Hf O O O O Hf O Hf Hf Hf Hf Hf O O O O Hf O Hf O Hf Hf O O O O Hf O O Hf O Hf Hf Hf O O Hf Hf O Hf Hf O O O O Hf O O O O O O O O O O O Mg Mg O Mg O Mg O O Sc Sc O Mg O O Mg", "tags": "10000010011110101010001000001111110011000001101000111111111011110110100012221221221222211111122111212121121212221121112221122111221221211122122111111111111111111", "positions_angstrom": [[3.357, 4.998, 11.293], [4.351, 6.326, 8.892], [2.448, 8.462, 8.043], [2.838, 4.144, 6.203], [7.627, 9.33, 5.345], [5.653, 1.527, 7.792], [5.04, 0.857, 9.121], [7.677, 0.293, 6.04], [6.146, 0.677, 6.473], [8.856, 1.378, 9.883], [9.148, 6.648, 12.376], [3.864, 6.272, 10.416], [2.392, 5.656, 12.404], [7.079, 5.138, 6.145], [9.754, 8.116, 14.898], [1.261, 4.443, 6.453], [2.438, 4.074, 10.317], [0.442, 7.311, 6.394], [5.363, 9.067, 10.297], [1.574, 8.473, 6.66], [0.241, 3.421, 5.652], [9.214, 2.897, 5.968], [7.91, 1.614, 15.025], [8.537, 1.519, 5.309], [8.112, 7.9, 5.975], [5.745, 7.101, 8.734], [7.882, 7.853, 7.596], [10.353, 6.924, 7.844], [10.36, 3.478, 10.276], [0.86, 0.96, 10.213], [0.188, 7.344, 9.369], [8.459, 7.455, 11.192], [7.436, 3.152, 15.173], [0.598, 5.974, 10.18], [7.291, 6.694, 8.585], [4.309, 4.074, 6.881], [5.164, 0.498, 15.489], [0.682, 1.764, 13.46], [3.362, 9.729, 8.391], [4.557, 2.524, 7.194], [8.149, 4.062, 5.584], [8.451, 0.153, 7.457], [8.473, 1.536, 8.326], [9.665, 8.172, 10.309], [4.247, 10.108, 9.732], [7.405, 5.312, 7.737], [1.448, 8.372, 9.349], [3.285, 7.091, 7.957], [7.002, 2.208, 8.396], [9.685, 7.836, 5.541], [5.837, 8.891, 11.855], [10.19, 1.889, 10.68], [7.887, 6.455, 10.047], [6.572, 3.314, 13.751], [8.58, 9.905, 16.844], [4.348, 7.812, 17.574], [4.53, 9.558, 15.234], [7.42, 8.521, 11.752], [2.922, 7.636, 18.307], [4.376, 4.826, 8.316], [4.978, 3.534, 13.413], [10.013, 1.961, 12.322], [5.695, 8.469, 15.088], [0.985, 4.409, 9.672], [0.984, 4.418, 8.072], [3.281, 10.228, 10.999], [1.218, 8.382, 12.544], [9.368, 2.627, 7.566], [0.788, 9.526, 16.502], [7.318, 6.586, 5.411], [1.026, 5.926, 5.815], [5.529, 4.662, 5.956], [1.707, 9.694, 18.292], [4.19, 6.217, 20.575], [6.677, 0.971, 22.334], [4.19, 9.717, 20.576], [7.063, 2.797, 18.344], [6.719, 6.218, 20.377], [1.472, 6.213, 20.398], [5.66, 4.48, 18.686], [6.676, 4.469, 22.331], [3.877, 0.963, 22.395], [5.757, 1.008, 18.473], [9.117, 7.965, 22.397], [1.431, 4.464, 22.354], [6.677, 7.974, 22.327], [9.446, 2.71, 20.583], [3.258, 9.522, 14.223], [7.268, 10.004, 18.422], [8.852, 6.292, 14.455], [5.526, 8.096, 18.658], [8.2, 1.036, 18.961], [4.635, 4.297, 11.99], [6.719, 9.724, 20.373], [2.728, 6.214, 21.978], [8.036, 6.653, 16.419], [1.645, 5.988, 18.246], [9.718, 4.32, 17.09], [10.564, 0.962, 20.877], [9.789, 1.035, 16.62], [7.97, 9.715, 21.962], [3.941, 9.2, 16.778], [1.473, 9.715, 20.397], [1.587, 0.509, 12.931], [0.382, 4.373, 18.778], [2.728, 2.713, 21.977], [8.177, 4.695, 18.381], [10.561, 4.462, 20.88], [10.54, 6.194, 16.929], [7.969, 6.215, 21.964], [2.728, 9.714, 21.978], [9.446, 9.713, 20.581], [0.366, 8.05, 18.712], [5.042, 6.517, 16.8], [6.721, 2.713, 20.375], [1.943, 2.656, 18.252], [4.378, 4.534, 14.577], [8.098, 7.998, 18.547], [7.969, 2.712, 21.964], [3.877, 7.964, 22.394], [5.308, 4.467, 20.858], [2.124, 4.99, 14.504], [6.986, 6.314, 18.164], [1.474, 2.709, 20.395], [4.192, 2.716, 20.579], [9.565, 8.061, 17.007], [5.225, 6.669, 14.431], [3.189, 6.82, 14.496], [5.307, 7.968, 20.856], [5.309, 0.967, 20.857], [4.993, 7.67, 12.57], [1.432, 7.966, 22.355], [9.115, 4.462, 22.395], [6.341, 3.388, 16.41], [10.562, 7.965, 20.88], [3.43, 2.672, 16.869], [0.362, 0.798, 18.489], [10.555, 0.89, 14.742], [1.433, 0.966, 22.354], [9.119, 0.961, 22.396], [8.668, 2.58, 17.177], [9.447, 6.214, 20.585], [3.876, 4.466, 22.392], [4.45, 2.058, 13.353], [0.593, 2.808, 16.727], [2.894, 0.773, 18.454], [6.288, 1.069, 13.945], [4.346, 1.033, 17.163], [2.406, 5.263, 16.455], [3.055, 7.86, 12.871], [2.936, 4.448, 18.694], [3.598, 0.486, 12.781], [5.621, 10.23, 12.703], [1.503, 3.088, 13.862], [4.284, 4.38, 17.053], [0.891, 9.424, 14.349], [8.656, 4.276, 15.212], [1.362, 9.909, 11.157], [6.977, 6.067, 13.885], [0.318, 5.666, 14.127], [0.583, 6.498, 12.323]]}, "run_times": ["melt and quench of 2 cells with the learned potential PET-MAD, 64 runs (161 atoms): 1,972 to 5,791 s each on 4 vCPUs (AMD EPYC, Intel Xeon).", "r²SCAN relaxation, 128 runs (161 atoms): 85 to 767 s each on 16 vCPUs (AMD EPYC, Intel Xeon).", "HSE06 single point, 4 runs (161 atoms): 411 to 1,130 s each on 16 vCPUs (AMD EPYC, Intel Xeon)."]}